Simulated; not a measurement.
{"formula": "LiTlY2Cl8", "space_group": "P2/m", "property": "relaxed structure and formation energy", "method": {"name": "r²SCAN+rVV10", "program": "our DFT code"}, "notes": ["The values with spin–orbit coupling rest on a further run, with no atom moved. All the others leave it out. In our tests on six compounds, our DFT code and VASP differed by 0.01 eV per atom on average in the coupling's effect on the formation energy.", "The hull is built from a list of measured and predicted phases of these elements, in the same method. Most of those were relaxed by a learned potential and then loosely by DFT, which in a few left the potential's cell as it was.", "In our tests the cohesive energies of 22 transition metals missed by 0.4 eV per atom on average, and a compound carries its elements' errors in proportion.", "Without spin–orbit coupling, which lowers free atoms of Tl, Pb, Bi and Po, the cohesive energy is too high.", "A label such as Cl1 counts that element's sites, in the structure's order.", "The formation energy is relative to bcc Li, hcp Tl, hcp Y (ferromagnetic in r²SCAN+rVV10, unlike the real metal; the moments lower that metal by about 40 meV per Y atom) and Cl₂ molecules.", "Our list of phases has no other structure of this formula, so none was compared.", "The gap of a halide in r²SCAN+rVV10 is typically 25 to 35% too narrow, by our tests."], "values": {"formation_energy_eV_per_atom": -2.298, "energy_above_hull_meV_per_atom": 84, "cohesive_energy_eV_per_atom": 4.23, "band_gap_eV": 3.3, "gap_is_direct": false, "least_direct_gap_eV": 3.66, "density_g_per_cm3": 3.33, "volume_Å3_per_atom": 27.98, "magnetic_order": "none", "formation_energy_with_spin_orbit_eV_per_atom": -2.283, "band_gap_with_spin_orbit_eV": 3.28, "least_direct_gap_with_spin_orbit_eV": 3.64, "dimensions_of_bonding": 3, "is_polar": false, "nearest_neighbours_Å": {"Li–Cl": 2.54, "Y–Cl": 2.59, "Tl–Cl": 3.01}, "neighbours": {"Li": "6 Cl (4 at 2.54 and 2 at 2.96 Å) [LiCl₆ octahedron, uneven bonds, angles 86 to 94°]", "Tl": "6 Cl (4 at 3.01 and 2 at 3.15 Å) [TlCl₆ octahedron, angles 76 to 104°]", "Y": "6 Cl (2 at 2.59, 2 at 2.69 and 2 at 2.71 Å) [YCl₆ octahedron, angles 76 to 99°]", "Cl1": "2 Y at 2.69 Å (95° apart) and 1 Li at 2.96 Å", "Cl2": "2 Y at 2.71 Å (104° apart) and 1 Tl at 3.15 Å", "Cl3": "1 Li at 2.54 Å, 1 Y at 2.59 Å and 1 Tl at 3.01 Å"}, "shortest_distances_of_other_pairs_Å": {"Y–Y": 3.96}, "lowest_mixture_of_other_formulas": [{"formula": "TlY2Cl7", "space_group": "P2_1/c", "share_of_atoms": 0.833, "formation_energy_eV_per_atom": -2.433, "structure_is_by_analogy": true}, {"formula": "LiCl", "space_group": "Fm-3m", "share_of_atoms": 0.167, "formation_energy_eV_per_atom": -2.126, "structure_is_from": "the Materials Project"}], "energy_above_that_mixture_meV_per_atom": 84}, "structure": {"cell": {"a": 6.294, "b": 8.224, "c": 6.511, "beta": 94.92}, "sites": [["Li", "1a", 0, 0, 0], ["Tl", "1b", 0, 0.5, 0], ["Y", "2l", 0.5, 0.2405, 0.5], ["Cl", "2m", 0.2668, 0, 0.6467], ["Cl", "2n", 0.276, 0.5, 0.619], ["Cl", "4o", 0.2566, 0.211, 0.1615]], "relaxed_in": "r²SCAN+rVV10", "before_relaxation": {"source": "a calculated one from the Alexandria database", "space_group": "P2/m", "cell": {"a": 6.629, "b": 8.297, "c": 6.836, "beta": 97.16}, "sites": [["Li", "1a", 0, 0, 0], ["Tl", "1b", 0, 0.5, 0], ["Y", "2l", 0.5, 0.2411, 0.5], ["Cl", "2m", 0.2981, 0, 0.6556], ["Cl", "2n", 0.3087, 0.5, 0.6422], ["Cl", "4o", 0.2317, 0.2112, 0.1883]]}}, "notes_on_the_results": {"notes": ["DFT reaches this structure both by itself and after a learned potential has taken the relaxation's first steps. No distortion of lower symmetry was looked for, except any that an order of spins or orbitals brings, so the crystal may be unstable against one.", "Through its 6 Cl, Li shares edges with 2 Tl, and corners with 8 Y. Through its 6 Cl, Tl shares edges with 2 Li, and corners with 8 Y. Through its 6 Cl, Y shares edges with 2 Y, and corners with 4 Li and 4 Tl.", "No moments survive from a start with parallel spins.", "The band gap is indirect, from a point near k = (0.29, 0.5, −0.15) to the zone-boundary point k = (0, 0, 0.5). The least direct gap lies at a point near k = (0.37, 0.31, −0.12). Here k is in the reciprocal axes of the conventional cell."], "on_the_method": {"known_error": "On compounds with a large volume per atom in our tests, it missed measured formation enthalpies by 0.06 eV per atom and volumes by 1.7% on average. Its competing phases and elements may have used any of our builds. Put on one zero, their energies agreed within 0.13 meV per atom in nine of ten, but about one magnetic run in fifty ended in another state."}}, "run_times": {"relaxation_and_ground_state": ["The learned potential PET-MAD, first guess at the structure, which DFT may not use (12 atoms): 9 s on 4 vCPUs (Intel Xeon).", "Our DFT code, r²SCAN+rVV10 single point, 3 runs (12 atoms): from 5 s (24 k-points) to 28 s (36 k-points, spin-polarised) on 4 vCPUs (Intel Xeon), summing to 60 s.", "Our DFT code, r²SCAN+rVV10 relaxation, 3 runs (12 atoms): from 8 s (36 k-points, 7 steps) to 10 s (120 k-points, 2 steps) on 16 vCPUs (Intel Xeon), summing to 26 s.", "Our DFT code, r²SCAN+rVV10 relaxation (12 atoms, 16 k-points, 5 steps): 18 s on 4 vCPUs (Intel Xeon).", "Our DFT code, r²SCAN+rVV10 single point with band energies, 2 runs (12 atoms, 36 k-points): 7 s (bands at 90 k-points) and 7 s (bands at 68 k-points) on 16 vCPUs (Intel Xeon).", "Our DFT code, r²SCAN+rVV10 single point with band energies (12 atoms, 36 k-points, bands at 15 k-points): 9 s on 4 vCPUs (Intel Xeon).", "Our DFT code, r²SCAN+rVV10+SOC single point with band energies (12 atoms, 24 k-points, bands at 14 k-points): 11 s on 16 vCPUs (Intel Xeon).", "Together these used 20 vCPU-minutes."]}}